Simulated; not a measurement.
{"material": "amorphous Si₆₂Al₃₁B₇ oxide", "nominal_atomic_percent": {"Al": 11.03, "B": 2.49, "O": 64.41, "Si": 22.06}, "how_its_cells_were_made": "The learned potential PET-MAD-S 1.6 cooled 6 melts of about 101 atoms (starting temperature 3900 to 4500 K) at 110 to 120 K/ps, with its pressure corrected to DFT's, to 45% of their starting temperature, and then to 300 K in a few ps. VASP, in r²SCAN+rVV10 without spin, then relaxed each glass's atoms and volume at 0 K. Springs kept the hot anions from pairing. So fast a quench leaves more disorder than a real glass has, and the composition may really crystallise or unmix.", "cells": 6, "density": {"method": "The volume that VASP's r²SCAN+rVV10 gave after the learned potential's quench.", "known_error": "It was 4% from the measured density (root mean square) in 45 oxide glasses and dense films.", "g_per_cm3": 2.29}, "thermal_conductivity": {"method": "Calculated by the harmonic theory of Allen and Feldman, in r²SCAN+rVV10 without spin, by our plane-wave PAW DFT code. That relaxed each cell's atoms again at its volume, to 0.003 eV/Å, and found its force constants by perturbation theory, at 500 eV and Γ. They were interpolated to 4×4×4 wavevectors, with the long-ranged forces of the Born charges. A mode's diffusivity sums its couplings to the others by the heat flux, and we gave that sum's delta function a Gaussian's standard deviation of 1.5 to 1.6 meV, which is four spacings of the lower half of the modes. The modes have Bose–Einstein statistics, and the structure is frozen at every temperature. Anharmonicity, the long free paths of sound waves, any electrons' heat and a film's interfaces are left out.", "known_error": "It usually reads low, and it failed its check on films. For about 55 bulk oxide glasses at room temperature, it gave a median 0.8 of the measured value, and 0.65 to 1.1 for eight in ten. About a quarter of those were measured as diffusivities, which we multiplied by our own heat capacities. For 19 oxide and nitride films the median was 0.8 too, but that range was 0.5 to 1.6, and it predicted the changes between one laboratory's films no better than assuming none. In–Zn and In–Ga–Zn oxides read 0.45 to 0.75, and no oxide of Hf or Zr could be checked. Other temperatures are nearly unchecked, and the cold values can be much lower still, as Si₃N₄'s was at 100 K.", "numerical_tests": "In tests on three to fourteen oxide cells each, other k-points, a higher cutoff or HSE06 moved the value at 300 K by under 2%. Twice the atoms moved Al₂O₃'s by 2%, and SiO₂'s by −1 ± 8%. VASP's force constants, with our own sum, agreed within 3% in two cells.", "at_300_k_w_per_m_k": 0.872, "its_standard_error_over_the_cells": 0.02, "by_cell_at_300_k_w_per_m_k": {"1": 0.888, "2": 0.818, "3": 0.949, "4": 0.87, "5": 0.849, "6": 0.858}, "thermal_diffusivity_at_300_k_mm2_per_s": 0.502, "by_temperature_w_per_m_k": {"100 K": 0.426, "150 K": 0.597, "200 K": 0.717, "250 K": 0.806, "300 K": 0.872, "400 K": 0.963, "500 K": 1.02, "600 K": 1.06}}, "minimum_thermal_conductivity": {"method": "Cahill and Pohl's formula, for comparison, with the speeds of sound from Voigt's averages of VASP's r²SCAN+rVV10 elastic constants. For those a learned potential proposed how the ions follow a strain.", "known_error": "For about 75 oxides and nitrides, the value at 300 K was a median 1.0 times the measured one, and 0.7 to 1.6 for eight in ten. Such cells' Young's moduli average about a fifth under the measured ones, so the speeds are probably a tenth low.", "longitudinal_and_transverse_speeds_km_per_s": [5.92, 3.54], "at_300_k_w_per_m_k": 1.1, "at_high_temperature_w_per_m_k": 1.2}, "thermodynamics": {"method": "Our harmonic sums over the same r²SCAN+rVV10 modes of our DFT code, at constant volume.", "known_error": "They weren't checked against measurements. They leave out anharmonicity, expansion, the glass transition and the configurational entropy.", "heat_capacity_j_per_g_k": {"100 K": 0.268, "150 K": 0.422, "200 K": 0.554, "250 K": 0.665, "300 K": 0.758, "400 K": 0.899, "500 K": 0.994, "600 K": 1.06}, "vibrational_entropy_at_300_k_j_per_k_and_mole_of_atoms": 14.2, "zero_point_energy_mev_per_atom": 102.0}, "vibrations": {"method": "Our sums over the same harmonic r²SCAN+rVV10 modes and Allen–Feldman diffusivities of our DFT code, with the cells pooled. A participation ratio is 1 where all atoms share a mode's energy equally.", "known_error": "They weren't checked against measurements. In four cells of various glasses, VASP's wavenumbers agreed within about 5 cm⁻¹ (root mean square). So small a cell describes the lowest band poorly, and overstates a localised mode's participation ratio.", "columns": ["per cent of the modes", "their mean diffusivity in mm²/s", "per cent of the conductivity at 300 K", "their mean participation ratio at Γ", "per cent of the infrared intensity at Γ, by the Born charges of every cell"], "by_wavenumber_per_cm": {"0 to 100": [5.8, 0.899, 17.2, 0.47, 0.1], "100 to 200": [11.7, 0.726, 26.9, 0.49, 0.5], "200 to 300": [12.3, 0.577, 21.0, 0.47, 1.9], "300 to 400": [12.9, 0.44, 15.0, 0.48, 4.3], "400 to 500": [10.7, 0.327, 8.1, 0.45, 8.9], "500 to 600": [6.7, 0.269, 3.5, 0.34, 4.2], "600 to 700": [6.7, 0.317, 3.3, 0.3, 6.0], "700 to 800": [7.5, 0.272, 2.5, 0.3, 7.7], "800 to 900": [5.9, 0.157, 0.9, 0.2, 8.6], "900 to 1000": [3.1, 0.057, 0.1, 0.08, 7.4], "1000 to 1100": [7.5, 0.168, 0.7, 0.17, 28.3], "1100 to 1200": [6.1, 0.26, 0.7, 0.17, 13.1], "1200 to 1300": [1.7, 0.176, 0.1, 0.08, 3.0], "1300 to 1400": [0.6, 0.083, 0.0, 0.04, 2.3], "1400 to 1500": [0.5, 0.074, 0.0, 0.02, 2.5], "1500 to 1600": [0.2, 0.093, 0.0, 0.03, 1.2]}}, "dielectric_response": {"method": "Perturbation theory in r²SCAN+rVV10 by our DFT code, on a shifted 2×2×2 mesh, with the ions' part from the harmonic modes at Γ. One soft mode can dominate that part in a cell, so these are medians over every cell.", "known_error": "These weren't themselves checked against measurements. In 356 oxide cells both constants were a median 2% above those of a method in VASP, whose static constant erred by about 25% against measured oxides. That one was 1.6 to 1.8 times too high for five of nine films with much La or Zr, and only 0.4 to 0.6 of the four highest measured constants, those of Nb₂O₅, SrTa₂O₆, LaLuO₃ and a bismuth borate.", "electronic_dielectric_constant": 2.23, "static_dielectric_constant": 4.44, "mean_born_charges_e": {"Al": 2.62, "B": 2.22, "O": -1.62, "Si": 3.17}}, "run_times": ["r²SCAN+rVV10 relaxation, perturbation theory with a field and Allen–Feldman sums in our DFT code, 6 runs (96 to 104 atoms): 370 to 856 s each on 16 vCPUs (AMD EPYC)."]}